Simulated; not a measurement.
{"formula": "Cd4TeSeS2", "space_group": "I-42m", "property": "infrared spectrum", "method": {"name": "r²SCAN+rVV10, from the harmonic vibrations at Γ and the Born charges, with the response to a field in r²SCAN", "program": "dft", "known_error": "In our tests of r²SCAN on 200 measured infrared and Raman lines of 41 crystals, half of the frequencies were within 1.6% and nine in ten within 7%, soft ones worst, but no intensity was compared with a measurement."}, "notes": ["By symmetry, the optical modes are 2A1 + 2B1, seen in Raman spectra alone; 4B2 + 6E, seen in both Raman and infrared spectra; and A2, seen in neither.", "Only a few kinds of bond are examined in naming a mode's motion, so it may also stretch others.", "The lines are at their harmonic, transverse frequencies. Stability away from Γ wasn't calculated. Intensities are areas, averaged over directions and for a mole of the formula as it's written. A relative one has the largest as 100, and is null where symmetry forbids the line. Brackets give the direction of the field that is absorbed. Only the main shares of the kinetic energy are given.", "The values leave out spin–orbit coupling.", "The remaining notes are on the crystal's structure and ground state.", "Without spin–orbit coupling, a narrow gap in r²SCAN+rVV10 of a compound of Sb, Te, Hg or Tl can be too wide as well as too narrow.", "With spin–orbit coupling a gap in r²SCAN+rVV10 is usually too narrow, so it needn't be nearer the real one than the gap without."], "structure": {"cell": {"a": 6.09, "c": 12.104}, "sites": [["Cd", "8i", 0.2392, 0.2392, 0.3644], ["Te", "2a", 0, 0, 0], ["Se", "2b", 0, 0, 0.5], ["S", "4d", 0, 0.5, 0.25]], "relaxed_in": "r²SCAN+rVV10", "starting_structure": "a calculated one from the Alexandria database"}, "values": {"infrared_active_lines": 10, "strongest_line_cm-1": 246, "its_intensity_km_per_mol": 768, "total_intensity_km_per_mol": 1859, "highest_polar_longitudinal_frequency_cm-1": 278, "lines": [{"frequency_cm-1": 43, "symmetry": "E (⊥ c)", "relative_intensity": 0, "raman_active": true, "kinetic_energy": "Cd 77%"}, {"frequency_cm-1": 52, "symmetry": "E (⊥ c)", "relative_intensity": 0, "raman_active": true, "kinetic_energy": "Cd 78%"}, {"frequency_cm-1": 60, "symmetry": "B2 (∥ c)", "relative_intensity": 0, "raman_active": true, "kinetic_energy": "Cd 66%, Te 21%"}, {"frequency_cm-1": 65, "symmetry": "B1", "relative_intensity": null, "raman_active": true, "kinetic_energy": "Cd 89%"}, {"frequency_cm-1": 128, "symmetry": "A1", "relative_intensity": null, "raman_active": true, "kinetic_energy": "Cd 100%"}, {"frequency_cm-1": 131, "symmetry": "A2", "relative_intensity": null, "raman_active": false, "kinetic_energy": "Cd 100%"}, {"frequency_cm-1": 141, "symmetry": "A1", "relative_intensity": null, "raman_active": true, "kinetic_energy": "Cd 100%"}, {"frequency_cm-1": 153, "symmetry": "E (⊥ c)", "relative_intensity": 29, "raman_active": true, "kinetic_energy": "Te 61%, Cd 38%"}, {"frequency_cm-1": 153, "symmetry": "B2 (∥ c)", "relative_intensity": 20, "raman_active": true, "kinetic_energy": "Te 57%, Cd 39%"}, {"frequency_cm-1": 178, "symmetry": "E (⊥ c)", "relative_intensity": 36, "raman_active": true, "kinetic_energy": "Se 72%, Cd 23%", "motion": "stretches Cd–Se"}, {"frequency_cm-1": 185, "symmetry": "B2 (∥ c)", "relative_intensity": 15, "raman_active": true, "kinetic_energy": "Se 70%, Cd 27%", "motion": "stretches Cd–Se"}, {"frequency_cm-1": 243, "symmetry": "B2 (∥ c)", "relative_intensity": 42, "raman_active": true, "kinetic_energy": "S 91%", "motion": "stretches Cd–S"}, {"frequency_cm-1": 246, "symmetry": "E (⊥ c)", "relative_intensity": 100, "raman_active": true, "kinetic_energy": "S 83%, Cd 15%", "motion": "stretches Cd–S"}, {"frequency_cm-1": 261, "symmetry": "B1", "relative_intensity": null, "raman_active": true, "kinetic_energy": "S 89%", "motion": "stretches Cd–S"}, {"frequency_cm-1": 271, "symmetry": "E (⊥ c)", "relative_intensity": 0, "raman_active": true, "kinetic_energy": "S 95%", "motion": "stretches Cd–S"}]}, "ground_state": {"method": "r²SCAN+rVV10", "program": "dft", "energy_above_hull_meV_per_atom": 24, "magnetic_order": "none"}, "notes_on_the_results": {"notes": ["The Born charges, as means over directions and each element's atoms, are 2.23 for Cd, −1.83 for Te, −2.19 for Se and −2.44 for S."]}, "run_times": {"this_property": ["r²SCAN+rVV10 finite-difference Γ-point phonons with their ground state (8 atoms, 5×5×5 k-mesh): 68 s on 16 vCPUs (AMD EPYC).", "r²SCAN DFPT permittivity and Born charges with their ground state (8 atoms, 5×5×5 k-mesh, 8×8×8 k-mesh for the density and further k-points of its own for the field's response): 65 s on 16 vCPUs (AMD EPYC).", "Together these used 35 vCPU-minutes."]}}